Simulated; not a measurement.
{"formula": "Tl3ScF6", "space_group": "Fm-3m", "property": "Seebeck coefficient against doping and temperature", "of": {"carriers": "electrons"}, "method": {"name": "Boltzmann equation at a constant relaxation time, on HSE06's bands with spin–orbit coupling, as our own script fitted them to its levels and r²SCAN's", "program": "The DFT code and BoltzTraP2 26.3.1", "known_error": "In our only tests with gaps over 1 eV in r²SCAN, on three oxides and TiCoSb, whose gaps reach 2.2 eV, it fell short of all 14 measured coefficients, typically by a third."}, "notes": ["BoltzTraP2 interpolated the bands from 64 k-points that symmetry leaves distinct, and misses further points near the edges by about 1 meV.", "Each mass is that of one parabolic band with as many electrons and the same conductivity or Seebeck coefficient.", "While one sign of carrier conducts, the coefficient depends on how the relaxation time changes with energy, and not on its length. The second set of values has scattering in proportion to the density of states, which in doped crystals missed measurements by more, nearly always falling short, and sometimes had the wrong sign.", "The highest power factor is sought among the dopings of 10¹⁷ to 10²¹ per cm³ that give the coefficient the carriers' own sign, and leave the Fermi level within 0.5 eV of the gap.", "Doping only moves the Fermi level in the static crystal's bands, which is crude at 10²¹ per cm³. Phonon drag and polarons are left out, and whether the crystal can be so doped or so heated isn't calculated.", "The remaining notes are on the crystal's structure and ground state.", "The gap of a halide in r²SCAN is typically 25 to 35% too narrow, by our tests.", "With spin–orbit coupling a gap in r²SCAN is usually too narrow, so it needn't be nearer the real one than the gap without."], "caution": "The crystal's structure or ground state is in some doubt; see the notes after the results.", "structure": {"cell": {"a": 9.208}, "sites": [["Tl", "4a", 0, 0, 0], ["Tl", "8c", 0.25, 0.25, 0.25], ["Sc", "4b", 0.5, 0.5, 0.5], ["F", "24e", 0.282, 0, 0]], "relaxed_in": "r²SCAN", "starting_structure": "a calculated one from the Materials Cloud three-dimensional crystals database, as copied in the data set Massive Atomic Diversity"}, "values": {"net_doping_per_cm3": [1e+18, 1e+19, 1e+20, 1e+21], "seebeck_coefficient_microvolt_per_K": {"300 K": [-600, -402, -212, -63], "600 K": [-683, -485, -289, -106], "900 K": [-723, -524, -327, -133]}, "seebeck_coefficient_with_scattering_by_density_of_states_microvolt_per_K": {"300 K": [-541, -345, -159, -22], "600 K": [-629, -431, -236, -68], "900 K": [-679, -481, -284, -102]}, "conductivity_over_relaxation_time_1e18_per_ohm_m_s": {"300 K": [0.037, 0.37, 3.6, 28], "600 K": [0.03, 0.3, 2.9, 23], "900 K": [0.024, 0.24, 2.4, 20]}, "fermi_level_above_the_conduction_band_bottom_eV": {"300 K": [-0.12, -0.06, 0.01, 0.13], "600 K": [-0.29, -0.17, -0.05, 0.11], "900 K": [-0.49, -0.31, -0.13, 0.08]}, "conductivity_mass_in_electron_masses": {"300 K": [0.76, 0.76, 0.78, 1.0], "600 K": [0.94, 0.94, 0.96, 1.2], "900 K": [1.2, 1.2, 1.2, 1.4]}, "seebeck_mass_in_electron_masses": {"300 K": [2.3, 2.3, 2.3, 2.1], "600 K": [2.2, 2.2, 2.2, 1.9], "900 K": [2.0, 2.0, 1.9, 1.7]}, "highest_power_factor_over_relaxation_time_1e10_W_per_m_K2_s": {"300 K": 18, "600 K": 34, "900 K": 40}, "doping_at_that_power_factor_per_cm3": {"300 K": 2e+20, "600 K": 4e+20, "900 K": 5e+20}, "seebeck_coefficient_at_that_power_factor_microvolt_per_K": {"300 K": -149, "600 K": -173, "900 K": -187}, "gap_of_these_bands_eV": 3.74}, "ground_state": {"method": "r²SCAN", "program": "dft", "energy_above_hull_meV_per_atom": 51, "magnetic_order": "none"}, "notes_on_the_results": {"notes": ["The bands are r²SCAN's, corrected by a fit to HSE06's own levels at 36 k-points. Near the edges the fit misses a point that is left out of it by about 1 meV, on average.", "The bands have a gap of 3.74 eV, against a gap of 3.03 eV in r²SCAN with spin–orbit coupling.", "Within 0.3 eV of their bottom, the conduction bands have minima at W (6 valleys). Valleys with a barrier of under 15 meV between them count as one.", "The remaining notes are on the crystal's structure and ground state.", "The crystal lies 51 meV per atom above another structure of this formula, one from our own calculations in space group C2/c."]}, "run_times": {"this_property": ["r²SCAN+SOC single point with band energies, 2 runs (10 atoms, 4×4×4 k-mesh): 6 s (bands at 16 k-points) and 14 s (bands at 81 k-points) on 16 vCPUs.", "r²SCAN+SOC single point with band energies, 3 runs (10 atoms, 4×4×4 k-mesh): from 12 s (bands at 3 k-points) to 13 s (bands at 6 k-points) on 4 vCPUs (Intel Xeon), summing to 38 s.", "Gaussian-process model of a hybrid's correction to the bands, 3 runs: 1 s each on 4 vCPUs (Intel Xeon), summing to 3 s.", "HSE06+SOC single point with band energies, 2 runs (10 atoms, 3×3×3 k-mesh, light settings): 49 s (bands at 18 k-points) and 56 s (bands at 14 k-points) on 16 vCPUs.", "BoltzTraP2, band interpolation and Boltzmann transport (10 atoms, 4 bands, 64 irreducible k-points): 4 s on 4 vCPUs (Intel Xeon).", "BoltzTraP2, band interpolation and search for valleys (10 atoms, 4 bands, 64 irreducible k-points): 2 s on 4 vCPUs (Intel Xeon).", "Together these used 36 vCPU-minutes."]}}